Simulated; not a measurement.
{"formula": "TlCuSe", "space_group": "P4/nmm", "property": "effective masses", "method": {"name": "r²SCAN+rVV10 without spin–orbit coupling or phonons, as the bare bands' conductivity masses, averaged over each edge's carriers at 300 K", "program": "The DFT code and BoltzTraP2 26.3.1", "known_error": "Our tests don't cover masses that fail their checks, or that are from a gap under 0.1 eV."}, "notes": ["The remaining notes are on the crystal's structure and ground state.", "r²SCAN+rVV10 puts Cu's and Ag's filled d levels too high, so such a compound's gap is typically 0.6 to 1.1 eV too narrow, and can close."], "caution": "Some of these results are doubtful; see the notes after them.", "values": {"electron_mass_mₑ": null, "hole_mass_mₑ": null}, "structure": {"origin_choice": 2, "cell": {"a": 4.008, "c": 8.336}, "sites": [["Tl", "2c", 0.25, 0.25, 0.3475], ["Cu", "2a", 0.75, 0.25, 0], ["Se", "2c", 0.25, 0.25, 0.8201]], "relaxed_in": "r²SCAN+rVV10", "starting_structure": "a calculated one from the Open Quantum Materials Database"}, "ground_state": {"method": "r²SCAN+rVV10", "program": "dft", "energy_above_hull_meV_per_atom": 26, "magnetic_order": "none"}, "notes_on_the_results": {"notes": ["Carrier masses, by BoltzTraP2 on the DFT code's bands in r²SCAN+rVV10 without spin–orbit coupling, whose gap is 0.07 eV. They are averaged over the carriers in all of a band edge's valleys at 300 K, with one relaxation time. Below, k is in the reciprocal axes of the conventional cell. The figures in these notes are only a guide, and aren't given as values.", "Electrons, whose edge lies at a point near k = (0.37, 0.37, 0.5): 0.27 mₑ in the ab plane and 0.28 along c, with a harmonic mean of 0.27. Their density-of-states mass, with all bands and valleys, is 0.83 mₑ. At the edge's own wavevector, the next band lies 1.37 eV higher. Among the states within 0.1 eV of the edge, that vertical distance falls to about 0.66 eV.", "Holes, whose edge lies at a point near k = (0.14, 0.14, 0.49): 0.35 mₑ in the ab plane and 1.36 along c, with a harmonic mean of 0.46. Their density-of-states mass, with all bands and valleys, is 1.58 mₑ. At the edge's own wavevector, the next band lies 0.63 eV lower. Among the states within 0.1 eV of the edge, that vertical distance falls to about 0.48 eV.", "With a gap under 0.1 eV the masses are unsure, since a slight error in the levels could close it, or change a light mass greatly.", "The remaining notes are on the crystal's structure and ground state.", "Another structure of this formula, one built by analogy with a form of TlAgSe, in space group Pnma, lies 11 meV per atom below the crystal."]}, "run_times": {"this_property": ["r²SCAN+rVV10 single point with band energies, 2 runs (6 atoms, 192 k-points): 8 s (bands at 1 k-point) and 11 s (bands at 50 k-points) on 4 vCPUs (AMD EPYC).", "r²SCAN+rVV10 single point with band energies, 5 runs (6 atoms, 192 k-points): from 7 s (bands at 265 k-points) to 9 s (bands at 264 k-points) on 16 vCPUs (AMD EPYC), summing to 40 s.", "BoltzTraP2, band interpolation and Boltzmann transport (6 atoms, 4 bands, 784 irreducible k-points): 30 s on 4 vCPUs (AMD EPYC).", "Together these used 14 vCPU-minutes."]}}